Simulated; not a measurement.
{"series": "Ta in conducting carbides, on a metal's site", "what_changes": "the host", "about": "These values are gathered from the members' own records, and the series may have further members that aren't given here. A pair of members is compared in the methods that have both. The methods disagree on it if two put it in opposite orders, each by more than any stated margin, and it's otherwise too close to tell if one is within that margin. Signs are counted likewise. A percentage is null where the mean size is within the margin. Agreement between methods doesn't show that they're right.", "quantities": [{"quantity": "the solution energy from the guest's element, with the replaced atom going to its own pure element, in eV", "methods_and_checks": [{"for": ["TiC (Ti site)", "Ti₃SiC₂ (Ti site)", "V₂AlC (Al site)", "V₂AlC (V site)", "ZrC (Zr site)", "NbC (Nb site)", "Mo₂C (Mo site)", "hexagonal MoC (Mo site)", "HfC (Hf site)", "WC (W site)", "W₂C (W site)"], "about": "Calculated in the DFT code at 0 K, at r²SCAN's structures, which began from a learned potential's search. The other methods are single points. These solution energies haven't been checked against measurements."}, {"for": ["VC (V site)"], "about": "The other methods are single points. These solution energies haven't been checked against measurements."}], "members": [{"member": "TiC (Ti site)", "r²SCAN": -0.07, "PBEsol": -0.09, "RPBE": -0.15, "optB86b-vdW": -0.04}, {"member": "Ti₃SiC₂ (Ti site)", "r²SCAN": 0.17, "PBEsol": 0.07, "RPBE": 0.06, "optB86b-vdW": 0.13}, {"member": "VC (V site)"}, {"member": "V₂AlC (Al site)", "r²SCAN": 0.92, "PBEsol": 1.03, "RPBE": 0.95, "optB86b-vdW": 0.99}, {"member": "V₂AlC (V site)", "r²SCAN": 0.26, "PBEsol": 0.25, "RPBE": 0.21, "optB86b-vdW": 0.24}, {"member": "ZrC (Zr site)", "r²SCAN": 0.23, "PBEsol": 0.14, "RPBE": 0.17, "optB86b-vdW": 0.22}, {"member": "NbC (Nb site)", "note": "Its own record lists a doubt.", "r²SCAN": -0.13, "PBEsol": -0.13, "RPBE": -0.12, "optB86b-vdW": -0.12}, {"member": "Mo₂C (Mo site)", "r²SCAN": -0.89, "PBEsol": -0.76, "RPBE": -0.76, "optB86b-vdW": -0.78}, {"member": "hexagonal MoC (Mo site)", "r²SCAN": -0.27, "PBEsol": -0.13, "optB86b-vdW": -0.19}, {"member": "HfC (Hf site)", "r²SCAN": 0.35, "PBEsol": 0.26, "RPBE": 0.28, "optB86b-vdW": 0.33}, {"member": "WC (W site)", "r²SCAN": -0.2, "PBEsol": -0.11, "RPBE": -0.14, "optB86b-vdW": -0.16}, {"member": "W₂C (W site)", "r²SCAN": -1.18, "PBEsol": -1.03, "RPBE": -1.04, "optB86b-vdW": -1.04}]}, {"quantity": "the migration barrier of the guest and a vacancy as a pair, along the easiest direction, in eV"}, {"quantity": "the activation energy at a fixed concentration of vacancies, in eV", "methods_and_checks": [{"for": ["VC (V site)"], "about": "The other methods are single points. In compounds, activation energies were on average 51% off the measured ones, and 9 of 10 were too high. That misses our mark for the values."}, {"for": ["V₂AlC (Al site)", "ZrC (Zr site)", "NbC (Nb site)", "Mo₂C (Mo site)", "hexagonal MoC (Mo site)", "HfC (Hf site)", "WC (W site)", "W₂C (W site)"], "about": "Calculated in the DFT code at 0 K, at r²SCAN's structures, which began from a learned potential's search. The other methods are single points. In compounds, activation energies were on average 51% off the measured ones, and 9 of 10 were too high. That misses our mark for the values."}], "members": [{"member": "VC (V site)"}, {"member": "V₂AlC (Al site)", "r²SCAN": 1.35, "PBEsol": 1.19, "RPBE": 1.18, "optB86b-vdW": 1.18}, {"member": "ZrC (Zr site)", "note": "Its own record lists a doubt.", "r²SCAN": 5.38, "RPBE": 5.06, "optB86b-vdW": 5.34}, {"member": "NbC (Nb site)", "note": "Its own record lists a doubt.", "r²SCAN": 5.12, "PBEsol": 5.49, "RPBE": 5.02, "optB86b-vdW": 5.3}, {"member": "Mo₂C (Mo site)", "r²SCAN": 2.56, "PBEsol": 2.74, "RPBE": 2.58, "optB86b-vdW": 2.58}, {"member": "hexagonal MoC (Mo site)", "r²SCAN": 2.82, "PBEsol": 2.99, "RPBE": 2.76, "optB86b-vdW": 2.9}, {"member": "HfC (Hf site)", "note": "Its own record lists a doubt.", "r²SCAN": 6.25, "RPBE": 5.9, "optB86b-vdW": 6.14}, {"member": "WC (W site)", "r²SCAN": 3.68, "PBEsol": 3.8, "RPBE": 3.58, "optB86b-vdW": 3.71}, {"member": "W₂C (W site)", "r²SCAN": 3.02, "PBEsol": 3.09, "RPBE": 3.02, "optB86b-vdW": 2.97}]}, {"quantity": "the binding energy of the lowest pair of the guest and a vacancy, positive where they attract, in eV"}]}